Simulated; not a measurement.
{"formula": "WMoTe2Se2", "space_group": "P-6m2", "property": "lattice thermal conductivity", "of": {"temperature_K": 600}, "method": {"name": "the phonons' Boltzmann equation with three-phonon, four-phonon and isotope scattering, and wave-like tunnelling between branches, on forces from r²SCAN+rVV10", "program": "The DFT code, phono3py 4.13 and FourPhonon 1.3, with our own scripts for the force constants", "known_error": "In our test of r²SCAN+rVV10 near 300 K on 14 crystals of layers or chains, and none of molecules, it was typically a factor of 1.4 from the measured value, and mostly too high."}, "notes": ["The conductivity is a mean over directions, for the perfect lattice as it is at 0 K, whether or not that survives to this temperature.", "The force constants were fitted to the forces in 124 randomly displaced supercells, with Born charges found by perturbation theory with r²SCAN.", "Across weak bonds the value is the least sure: in three layered crystals, other random supercells moved it by 11 to 24%, and the ratio of the best direction to the worst by up to 37%.", "The strongest bonds set the cubic forces' share, which says little of a loosely held atom.", "The carriers' medians are weighted by the heat that each mode carries, and that of the free path needn't be the product of the other two. These medians follow whichever modes still carry the heat, so more scattering can raise them.", "The carriers' speed along a direction is only its part that way, and the figures that name no direction are of the mean.", "Branches are counted from the lowest at each wavevector.", "The phonons' mesh has 2,205 wavevectors, and a listed mode's share of the heat is that of all its equivalent wavevectors together. The modes nearest Γ also stand for the longer waves that the mesh misses, so their shares, and those of the lowest frequencies, depend on the mesh.", "The grains' walls are taken to scatter every phonon. The values by axis within one grain include tunnelling.", "The crystal is taken as perfectly ordered, and any mixing of its elements on one kind of site, as in a solid solution, would usually lower the conductivity, and greatly if their masses differ widely.", "Wavevectors q are in the reciprocal axes of the conventional cell.", "The values leave out spin–orbit coupling.", "The remaining notes are on the crystal's structure and ground state.", "Without spin–orbit coupling, a narrow gap in r²SCAN+rVV10 of a compound of Sb, Te, Hg or Tl can be too wide as well as too narrow.", "With spin–orbit coupling a gap in r²SCAN+rVV10 is usually too narrow, so it needn't be nearer the real one than the gap without."], "values": {"conductivity_W_per_m_K": 11, "conductivity_by_axis_W_per_m_K": {"a": 16, "b": 16, "c": 0.84}, "isotopically_pure_conductivity_W_per_m_K": 11, "conductivity_in_100_nm_grains_W_per_m_K": 6.9, "conductivity_by_axis_within_one_100_nm_grain_W_per_m_K": {"a": 10, "b": 10, "c": 0.4}, "frequency_below_which_heat_is_carried_in_100_nm_grains_cm-1": {"50%": 71, "90%": 111}, "percent_of_heat_by_the_lowest_three_branches_in_100_nm_grains": 48, "lattice_thermal_diffusivity_mm2_per_s": 6.1, "isochoric_heat_capacity_MJ_per_m3_K": 1.77, "heat_carriers": {"median_free_path_nm": 47, "median_speed_km_per_s": 2.4, "median_lifetime_ps": 18, "percent_of_heat_capacity_that_carries_half_the_heat": 3.9}, "heat_carriers_along_the_best_direction": {"median_speed_km_per_s": 2.1, "median_lifetime_ps": 18, "percent_of_heat_capacity_that_carries_half_the_heat": 2.5}, "heat_carriers_along_the_worst_direction": {"median_speed_km_per_s": 1.4, "median_lifetime_ps": 51, "percent_of_heat_capacity_that_carries_half_the_heat": 0.09}, "frequency_below_which_heat_is_carried_cm-1": {"50%": 63, "90%": 102}, "percent_of_heat_by_frequency_cm-1": {"0 to 20": 6, "20 to 40": 18, "40 to 60": 22, "60 to 80": 26, "80 to 100": 16, "100 to 120": 7, "over 120": 5}, "percent_of_heat_by_branch": {"1": 15, "2": 17, "3": 18, "4": 13, "5": 21, "6": 13, "7 to 18": 4}, "modes_that_carry_the_most_heat": [{"branch": 3, "at": "q = (1/21, 0, 1/5)", "equivalent_wavevectors": 12, "frequency_cm-1": 25, "speed_km_per_s": 4.0, "lifetime_ps": 63, "percent_of_heat": 2.5}, {"branch": 3, "at": "q = (1/21, 0, 0)", "equivalent_wavevectors": 6, "frequency_cm-1": 23, "speed_km_per_s": 4.3, "lifetime_ps": 62, "percent_of_heat": 1.6}, {"branch": 5, "at": "q = (2/21, 1/21, 2/5)", "equivalent_wavevectors": 24, "frequency_cm-1": 59, "speed_km_per_s": 3.6, "lifetime_ps": 23, "percent_of_heat": 1.2}, {"branch": 5, "at": "q = (2/21, 1/21, 1/5)", "equivalent_wavevectors": 24, "frequency_cm-1": 59, "speed_km_per_s": 3.6, "lifetime_ps": 21, "percent_of_heat": 1.1}, {"branch": 5, "at": "q = (1/7, 1/21, 2/5)", "equivalent_wavevectors": 24, "frequency_cm-1": 77, "speed_km_per_s": 3.2, "lifetime_ps": 27, "percent_of_heat": 1.1}, {"branch": 5, "at": "q = (1/7, 1/21, 1/5)", "equivalent_wavevectors": 24, "frequency_cm-1": 77, "speed_km_per_s": 3.2, "lifetime_ps": 26, "percent_of_heat": 1.1}, {"branch": 2, "at": "q = (1/21, 0, 1/5)", "equivalent_wavevectors": 12, "frequency_cm-1": 16, "speed_km_per_s": 2.5, "lifetime_ps": 71, "percent_of_heat": 1.1}, {"branch": 5, "at": "q = (1/21, 0, 2/5)", "equivalent_wavevectors": 12, "frequency_cm-1": 28, "speed_km_per_s": 3.0, "lifetime_ps": 48, "percent_of_heat": 1.0}], "heat_capacity_weighted_anharmonic_linewidth_percent_of_frequency": 0.75, "cubic_forces_at_classical_thermal_displacements_percent_of_harmonic": 19, "four_phonon_percent_of_heat_carrying_phonons_scattering": 6, "tunnelling_percent_of_conductivity": 0}, "structure": {"cell": {"a": 3.412, "c": 13.708}, "sites": [["W", "1a", 0, 0, 0], ["Mo", "1d", "1/3", "2/3", 0.5], ["Te", "2g", 0, 0, 0.3655], ["Se", "2h", "1/3", "2/3", 0.1187]], "relaxed_in": "r²SCAN+rVV10", "starting_structure": "a calculated one from the Alexandria database"}, "ground_state": {"method": "r²SCAN+rVV10", "program": "dft", "energy_above_hull_meV_per_atom": 35, "magnetic_order": "none"}, "notes_on_the_results": {"notes": ["The conductivity would be 7% higher without four-phonon scattering, and 14% lower in the relaxation-time approximation.", "Our own correction for the longest sound waves, which phono3py's mesh samples poorly, gives 4% of the conductivity.", "By the fitted force constants, the lowest optical mode at Γ is 22 cm⁻¹, moving the atoms mostly perpendicular to c, with 36% of its kinetic energy on Te, 27% on W, 23% on Se and 13% on Mo; and the lowest mode of the waves that double the cell, at A, is 16 cm⁻¹, moving the atoms mostly perpendicular to c, with 73% of its kinetic energy on Te and 27% on Mo. Under 40 cm⁻¹ the fit can be off by tens of cm⁻¹, and can hide a weak instability. A mode can be low because its atoms are heavy, so these shares needn't show which atom is held most loosely.", "A separate calculation of its harmonic spectrum, by frozen waves, found no imaginary mode at its own wavevectors."]}, "run_times": {"this_property": ["Drawing of randomly displaced supercells: 1 s on 4 vCPUs (Intel Xeon).", "r²SCAN+rVV10 single point, 98 runs: from 7 s (24 atoms, 18 k-points) to 28 s (30 atoms, 24 k-points) on 16 vCPUs, summing to 21 min.", "r²SCAN+rVV10 single point, 30 runs (18 atoms): from 16 s (18 k-points) to 28 s (20 k-points) on 4 vCPUs (AMD EPYC), summing to 9.9 min.", "r²SCAN DFPT permittivity and Born charges with their ground state (6 atoms, 363 k-points, further k-points of its own for the field's response): 20 s on 16 vCPUs (AMD EPYC).", "phono3py and FourPhonon, phonon Boltzmann transport with three-phonon scattering and randomly sampled four-phonon processes, after a fit of force constants to given forces (6 atoms, 2,205 three-phonon q-points): 4.3 min on 16 vCPUs (Intel Xeon).", "Together these used 7.6 vCPU-hours."]}}